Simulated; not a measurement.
{"formula": "Ti3AuCN", "space_group": "P-3m1", "property": "Mössbauer parameters", "of": {"nucleus": "197Au"}, "method": {"name": "r²SCAN", "program": "dft", "known_error": "Those of linear gold(I) were 11 to 38% too small, and those of square-planar gold(III) up to 1.9 mm/s off, most of all where the measured one is near zero."}, "notes": ["Spin–orbit coupling is left out, which can move the gradients at and beside Au. In our tests it moved some heavy elements' by next to nothing, and Bi's in Bi₂Se₃ by over half.", "The line was fitted to shifts from −1.47 to +2.45 mm/s, so one outside that range may be further off."], "structure": {"cell": {"a": 3.058, "c": 18.308}, "sites": [["Ti", "1a", 0, 0, 0], ["Ti", "1b", 0, 0, 0.5], ["Ti", "2d", "1/3", "2/3", 0.1252], ["Ti", "2d", "1/3", "2/3", 0.3696], ["Au", "2c", 0, 0, 0.2464], ["C", "2d", "1/3", "2/3", 0.5709], ["N", "2d", "1/3", "2/3", 0.9322]], "relaxed_in": "r²SCAN", "starting_structure": "a calculated one from the Open Quantum Materials Database"}, "values": {"sites": {"Au": {"isomer_shift_mm_per_s": null, "quadrupole_splitting_mm_per_s": -3.58, "Vzz_1e21_V_per_m2": -33.8, "asymmetry": 0, "Vzz_axis": "along c"}}}, "ground_state": {"method": "r²SCAN", "program": "dft", "energy_above_hull_meV_per_atom": 46, "magnetic_order": "none"}, "notes_on_the_results": {"notes": ["The parameters are for atoms at rest. Velocities are for the γ ray of 77.3 keV. The splitting has the sign of eQVzz, for the ground level's tabulated quadrupole moment Q of +547 mb (Stone, IAEA, INDC(NDS)-0833, 2021).", "At Au the isomer shift comes out as +3.93 mm/s.", "By Löwdin's projections in the DFT code, Au's d orbitals hold 9.61 electrons, and dxy + dx²−y² − (dxz + dyz)/2 − dz² is +0.07, with z along the axis of Vzz. These counts move charge from anions to cations, so they compare only between sites with like neighbours, and to about 0.03 electron. A positive imbalance makes Vzz more positive, but uneven p orbitals, which aren't counted, often outweigh it.", "The isomer shift is against a source in Pt, from the density at the nucleus by a straight line that is fitted to the measured shifts of 12 sites. It misses those by nearly a fifth of their range, so the shift isn't given as a value."]}, "run_times": {"this_property": ["r²SCAN single point with electric field gradients (12 atoms, 1,764 k-points): 38 s on 4 vCPUs (Intel Xeon).", "r²SCAN single point with electric field gradients on a coarser k-mesh as a check (12 atoms, 768 k-points): 40 s on 4 vCPUs (Intel Xeon).", "r²SCAN single point (12 atoms, 768 k-points): 25 s on 4 vCPUs (AMD EPYC).", "Together these used 6.9 vCPU-minutes."]}}